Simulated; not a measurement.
{"subject": "Diffusion of one Au adatom at an A step (with a square microfacet) of Ni(111)", "series": ["Adatoms at an A step (with a square microfacet) of Ni(111), in which the adatom changes", "Au adatoms at an A step (with a square microfacet) of metals' close-packed faces, in which the substrate's metal changes"], "substrate": "The cell has Ni₈₀ and one adatom, in 10.05 × 10.36 Å at 90°, and is 24.1 Å high. It was cut from the fcc crystal (a = 3.554 Å in RPBE), with close-packed rows along x, and its lowest 40 atoms are held. The slab is the vicinal (3 2 2) face, whose straight steps have no kinks and lie only four or five rows apart. In RPBE the slab's moments of over 0.3 μB are all parallel. The clean slab was relaxed in each semilocal method, also from one random shake, which found nothing lower by over 0.02 eV. No other reconstruction was tried, whatever the real face does.", "method": {"RPBE": "Plane-wave PAW in the DFT code, with a cutoff of 420 eV (the middle of a smooth one), 3 × 3 k-points centred on Γ, Gaussian smearing of 0.15 eV extrapolated to zero, and a dipole correction. Spin is collinear, with a free moment. Each site and saddle is converged to 0.03 eV/Å on DFT's own forces, and each saddle's DFT curvature along its path is negative or nearly zero, unless a doubt says otherwise. Forces had an SCF tolerance of 1e-6 eV an atom, which is looser than the default. Each energy had the default, and the program's search for lower electronic states. In a magnetic slab that search keeps the order of the slab's moments.", "r²SCAN+rVV10": "Converged in the same way at its own lattice constant (-2.5%), with a cutoff of 510 eV. Its points began at RPBE's, and it had no search of its own for other sites or paths.", "search": "The learned potential PET-OMat-S v1.0.0, corrected to this case's 30 RPBE points, proposed the structures. From 18 unlike places it found 7 sites and traced 4 paths between sites, and 3 exchanges with one surface atom, of which DFT followed the lowest if it came within about 0.6 eV of the hops. Every energy here is DFT's, but which sites a saddle joins, and the stability of each point in other directions, rest on that corrected potential.", "left_out": "The energies have no zero-point or thermal part, and no spin–orbit coupling. The cell is neutral, and the surface has no defects but those named."}, "known_errors": ["Against 5 measured barriers along steps, r²SCAN+rVV10's median error is 35% (0.27 eV), and against 10 measured Ehrlich–Schwoebel barriers it is 0.15 eV (120% of their mean size), with 0.68 eV the worst. PBEsol's are 39% and 136%, and RPBE's 30% and 98%. Always guessing the median measured value would err by 18% and 0.05 eV (44%), so both miss our marks. It was noticed afterwards that one measured descent probably counts from a trap at the step's brink. Counted so, r²SCAN+rVV10's median error falls to 0.10 eV (85%), which still misses. Real steps have kinks, at which descent can be easier. On flat faces, mostly of metals, r²SCAN+rVV10's barriers have a median error of 26% against 87 measurements, which misses our mark of 20%.", "Against 26 measured adsorption energies of metal atoms, nearly all on metals, r²SCAN+rVV10's median error is 26% (0.53 eV; always guessing the measured median gives 15%), and it binds too strongly in 21. That misses our mark of 10%.", "A harder search from other starts, begun on another potential, was made for 7 random cases of this sort (1 slower one had not ended, and may do worse). It changed none of 27 barriers by over 0.03 eV, and 1 more had a value in only one of the searches. Rearranged structures are only met by chance, and it met one over 0.1 eV below the usual search's lowest in none of those cases.", "In 4 random cases at steps, one more layer with a finer k-mesh and more vacuum changed barriers by a mean of 0.02 eV (4% of their mean size) and at most 0.05 eV, and adsorption energies by a mean of 0.01 eV (1% or less of their mean size) and at most 0.01 eV. It changed one case's Ehrlich–Schwoebel barriers by more, from +0.09 to -0.06 eV by a hop, and from -0.07 to -0.16 by exchange. Wider terraces weren't tried. "], "meanings": "An adsorption energy is from the clean slab and the free atom, and is negative where the atom binds. The terrace's hop runs along the step, between the first and second rows behind the edge's own. A barrier for descending counts from the lowest site at the brink, or from the terrace's if the brink has none. An Ehrlich–Schwoebel barrier is the descent's saddle less that of the terrace's hop. In an exchange the adatom takes the place of an atom of the edge, and pushes it out to the step's foot. Exchange on the terrace and along the foot isn't covered, though on some (100) faces it is the terrace's easier move.", "energies_eV": {"barrier for hopping on the terrace": {"RPBE": 0.072, "r²SCAN+rVV10": 0.096}, "barrier for hopping along the step's foot": {"RPBE": 0.256, "r²SCAN+rVV10": 0.338}, "barrier for descending by a hop": {"RPBE": 0.3, "r²SCAN+rVV10": 0.443}, "Ehrlich–Schwoebel barrier, by a hop": {"RPBE": 0.141, "r²SCAN+rVV10": 0.339}, "barrier for descending by exchange": {"RPBE": 0.593, "r²SCAN+rVV10": 0.55}, "Ehrlich–Schwoebel barrier, by exchange": {"RPBE": 0.434, "r²SCAN+rVV10": 0.447}, "energy at the step's foot, from the terrace": {"RPBE": -0.533, "r²SCAN+rVV10": -0.724}, "adsorption energy at the step's foot": {"RPBE": -3.024, "r²SCAN+rVV10": -4.264}}, "rates_per_second": {"about": "At 25, 100, 250 and 400 °C, for crossing one copy of that saddle from the site that its barrier counts from, by transition-state theory with no tunnelling or recrossing. Every method takes RPBE's prefactors, which treat the adatom alone, on a held slab, as a quantum harmonic oscillator. The prefactors haven't been checked against measurements, and an error of 0.1 eV in a barrier changes a rate 49-fold at 25 °C and 5.6-fold at 400 °C.", "hopping on the terrace": {"prefactor": "9.8e11, 9.8e11, 9.8e11, 9.8e11 (from vibrations of 1.3, 1.3 and 3.2 THz at the site, and 1.7 and 3.3 THz across the saddle)", "RPBE": "6.0e10, 1.0e11, 2.0e11, 2.8e11", "r²SCAN+rVV10": "2.3e10, 5.0e10, 1.2e11, 1.9e11"}, "hopping along the step's foot": {"prefactor": "1.9e12, 1.8e12, 1.8e12, 1.8e12 (from vibrations of 1.6, 2.3 and 2.9 THz at the site, and 1.9 and 3.1 THz across the saddle)", "RPBE": "8.7e7, 6.4e8, 6.3e9, 2.2e10", "r²SCAN+rVV10": "3.6e6, 5.0e7, 1.0e9, 5.4e9"}, "descending by a hop": {"prefactor": "9.9e11, 9.9e11, 9.9e11, 9.9e11 (from vibrations of 1.3, 1.3 and 3.3 THz at the site, and 1.7 and 3.2 THz across the saddle)", "RPBE": "8.4e6, 8.8e7, 1.3e9, 5.6e9", "r²SCAN+rVV10": "3.2e4, 1.0e6, 5.3e7, 4.8e8"}, "descending by exchange": {"prefactor": "9.8e11, 9.8e11, 9.8e11, 9.8e11 (assumed to be that for hopping on the terrace, so these rates may be tenfold off or more)", "RPBE": "9.3e1, 9.6e3, 1.9e6, 3.6e7", "r²SCAN+rVV10": "5.0e2, 3.7e4, 4.9e6, 7.5e7"}}, "sites_and_saddles_in_RPBE": {"terrace site": {"nearest_neighbours_A": "3 Ni at 2.57", "distance_beyond_the_edge's_row_A": -3.53, "height_over_the_edge's_row_A": 2.17, "most_displaced_atom_of_the_slab": "Ni, by 0.05 Å", "adatom's_Bader_charge_e": -0.27, "adatom's_Hirshfeld_moment_muB_along_the_top_layer's": 0.07, "change_in_the_work_function_eV": -0.13, "atoms_around_the_adatom_A": "Au 0.00 0.00 0.00; Ni -1.28 0.31 -2.20; Ni 0.00 -1.86 -1.78; Ni 1.29 0.31 -2.20; Ni 0.00 2.42 -2.63; Ni -2.52 -1.82 -1.78; Ni 2.52 -1.82 -1.78"}, "saddle on the terrace": {"energy_over_the_terrace_site_eV": 0.072, "nearest_neighbours_A": "2 Ni at 2.51, 1 Ni at 2.95, 1 Ni at 3.01", "distance_beyond_the_edge's_row_A": -3.14, "height_over_the_edge's_row_A": 2.17, "most_displaced_atom_of_the_slab": "Ni, by 0.08 Å", "adatom's_Bader_charge_e": -0.27, "adatom's_Hirshfeld_moment_muB_along_the_top_layer's": 0.06, "change_in_the_work_function_eV": -0.12, "adatom's_rough_share_of_the_motion_along_the_path": 0.97, "atoms_around_the_adatom_A": "Au 0.00 0.00 0.00; Ni 0.68 -1.50 -1.90; Ni -0.63 0.71 -2.33; Ni -1.84 -1.41 -1.82; Ni 1.89 0.67 -2.24; Ni -0.60 -3.54 -1.50; Ni -3.13 0.69 -2.29; Ni 0.65 2.81 -2.72; Ni 3.18 -1.45 -1.88"}, "site at the brink": {"energy_over_the_terrace_site_eV": -0.087, "nearest_neighbours_A": "2 Ni at 2.57, 1 Ni at 2.58", "distance_beyond_the_edge's_row_A": -0.61, "height_over_the_edge's_row_A": 2.15, "most_displaced_atom_of_the_slab": "Ni, by 0.04 Å", "adatom's_Bader_charge_e": -0.3, "adatom's_Hirshfeld_moment_muB_along_the_top_layer's": 0.07, "change_in_the_work_function_eV": -0.06, "atoms_around_the_adatom_A": "Au 0.00 0.00 0.00; Ni 1.28 -1.05 -1.97; Ni -1.28 -1.05 -1.97; Ni 0.00 1.07 -2.35; Ni 2.52 1.06 -2.35; Ni -2.52 1.06 -2.35; Ni 0.00 -0.83 -4.06"}, "saddle of the descent by a hop": {"energy_over_the_terrace_site_eV": 0.213, "nearest_neighbours_A": "2 Ni at 2.50", "distance_beyond_the_edge's_row_A": 1.32, "height_over_the_edge's_row_A": 1.73, "most_displaced_atom_of_the_slab": "Ni, by 0.06 Å", "adatom's_Bader_charge_e": -0.3, "adatom's_Hirshfeld_moment_muB_along_the_top_layer's": 0.05, "change_in_the_work_function_eV": 0.07, "adatom's_rough_share_of_the_motion_along_the_path": 0.99, "atoms_around_the_adatom_A": "Au 0.00 0.00 0.00; Ni 1.30 0.94 -1.92; Ni -1.29 0.94 -1.92; Ni 0.00 3.02 -2.32; Ni 1.26 -0.98 -3.52; Ni -1.26 -0.98 -3.52; Ni 0.00 1.15 -4.02"}, "saddle of the descent by exchange": {"energy_over_the_terrace_site_eV": 0.506, "nearest_neighbours_A": "1 Ni at 2.51, 1 Ni at 2.56, 1 Ni at 2.68, 1 Ni at 2.72", "distance_beyond_the_edge's_row_A": -0.42, "height_over_the_edge's_row_A": 1.56, "most_displaced_atom_of_the_slab": "Ni, by 1.44 Å, with its neighbours 1 Ni at 2.24, 1 Ni at 2.30, 1 Au at 2.51, 1 Ni at 2.52, 1 Ni at 2.60 Å", "adatom's_Bader_charge_e": -0.38, "adatom's_Hirshfeld_moment_muB_along_the_top_layer's": 0.05, "change_in_the_work_function_eV": 0.0, "adatom's_rough_share_of_the_motion_along_the_path": 0.3, "atoms_around_the_adatom_A": "Au 0.00 0.00 0.00; Ni -0.97 -1.93 -1.27; Ni 1.06 1.41 -1.85; Ni -1.49 1.35 -1.77; Ni 2.23 -0.69 -1.39; Ni -2.89 -0.67 -1.39; Ni 1.02 -0.53 -3.48; Ni -1.45 -0.55 -3.42; Ni -0.22 3.48 -2.23"}, "site at the step's foot": {"energy_over_the_terrace_site_eV": -0.533, "nearest_neighbours_A": "1 Ni at 2.63, 4 Ni at 2.64", "distance_beyond_the_edge's_row_A": 2.31, "height_over_the_edge's_row_A": 0.24, "most_displaced_atom_of_the_slab": "Ni, by 0.04 Å", "adatom's_Bader_charge_e": -0.33, "adatom's_Hirshfeld_moment_muB_along_the_top_layer's": 0.02, "change_in_the_work_function_eV": -0.01, "atoms_around_the_adatom_A": "Au 0.00 0.00 0.00; Ni -1.29 0.28 -2.28; Ni 1.29 0.28 -2.28; Ni 1.27 2.22 -0.65; Ni -1.27 2.22 -0.65; Ni 0.00 -1.86 -1.88; Ni 2.52 -1.84 -1.89; Ni -2.52 -1.84 -1.89; Ni 0.00 2.43 -2.75"}, "saddle along the step's foot": {"energy_over_the_terrace_site_eV": -0.277, "nearest_neighbours_A": "1 Ni at 2.51, 1 Ni at 2.63, 1 Ni at 2.70, 1 Ni at 2.71", "distance_beyond_the_edge's_row_A": 2.68, "height_over_the_edge's_row_A": 0.2, "most_displaced_atom_of_the_slab": "Ni, by 0.13 Å", "adatom's_Bader_charge_e": -0.31, "adatom's_Hirshfeld_moment_muB_along_the_top_layer's": 0.02, "change_in_the_work_function_eV": -0.03, "adatom's_rough_share_of_the_motion_along_the_path": 0.96, "atoms_around_the_adatom_A": "Au 0.00 0.00 0.00; Ni 0.00 0.67 -2.42; Ni 0.00 2.54 -0.70; Ni 1.25 -1.47 -1.89; Ni -1.26 -1.47 -1.89; Ni 2.52 0.65 -2.29; Ni -2.53 0.65 -2.29; Ni 2.51 2.56 -0.71; Ni -2.52 2.56 -0.71; Ni 0.00 -3.61 -1.50; Ni 1.26 2.80 -2.79; Ni -1.27 2.80 -2.79"}}, "clean_surface": {"work_function_eV": {"RPBE": 4.68, "r²SCAN+rVV10": 4.78}, "largest_Hirshfeld_moment_of_an_atom_muB": {"RPBE": 0.77, "r²SCAN+rVV10": 0.92}}, "free_atom": {"moment_muB": {"RPBE": 1.0, "r²SCAN+rVV10": 1.0}}, "run_times": ["r²SCAN+rVV10 relaxation of a bulk metal in the DFT code (1 atoms): 9 s on 8 vCPUs (AMD EPYC).", "r²SCAN+rVV10 relaxation of a clean slab (80 atoms): 1,512 s on 16 vCPUs (Intel Xeon 6975P-C).", "RPBE relaxation of a bulk metal in the DFT code (1 atoms): 8 s on 8 vCPUs (AMD EPYC).", "RPBE relaxation of a clean slab, 2 runs (80 atoms): 69 to 337 s each on 16 vCPUs (AMD EPYC).", "search for sites and paths on the learned potential PET-OMat-S v1.0.0 (81 atoms): 254 s on 8 vCPUs (AMD EPYC).", "RPBE single points that steer the search in the DFT code, 6 runs (81 atoms): 135 to 270 s each on 16 vCPUs (AMD EPYC, Intel Xeon).", "search for sites and paths on the learned potential PET-OMat-S v1.0.0, corrected to the DFT points so far, 3 runs (81 atoms): 166 to 290 s each on 8 vCPUs (AMD EPYC, Intel Xeon).", "RPBE points that settle a minimum, and its search for lower states, in the DFT code, 5 runs (81 atoms): 258 to 995 s each on 16 vCPUs (AMD EPYC, Intel Xeon).", "RPBE points that settle a saddle, and its search for lower states, in the DFT code, 4 runs (81 atoms): 464 to 827 s each on 16 vCPUs (AMD EPYC, Intel Xeon).", "RPBE single point of a clean slab, with the search for lower states, in the DFT code (80 atoms): 314 s on 16 vCPUs (AMD EPYC).", "RPBE states of a free atom in the DFT code (1 atoms): 9 s on 8 vCPUs (AMD EPYC).", "RPBE single points for the adatom's vibrations in the DFT code, 6 runs (81 atoms): 378 to 954 s each on 16 vCPUs (AMD EPYC, Intel Xeon).", "r²SCAN+rVV10 single point of a clean slab, with the search for lower states, in the DFT code (80 atoms): 855 s on 16 vCPUs (Intel Xeon).", "r²SCAN+rVV10 states of a free atom in the DFT code (1 atoms): 33 s on 8 vCPUs (AMD EPYC).", "r²SCAN+rVV10 points that settle a minimum, and its search for lower states, in the DFT code, 3 runs (81 atoms): 765 to 1,490 s each on 16 vCPUs (Intel Xeon).", "r²SCAN+rVV10 points that settle a saddle, and its search for lower states, in the DFT code, 4 runs (81 atoms): 993 to 1,745 s each on 16 vCPUs (Intel Xeon)."]}